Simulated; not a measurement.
{"formula": "Co2Pd3", "space_group": "R-3m", "property": "magnetic moments under pressure", "method": {"name": "r²SCAN, from cells of slightly less and more volume with the shape and atoms relaxed, at 0 K", "program": "dft", "known_error": "In our tests of r²SCAN on three strongly magnetic metals, the net moment's fall with pressure was within 12% of the measured one in two of them, but three times too small in YFe₂, and in 29 crystals whose d ln m/d ln V was 1 or more, another meta-GGA found no magnetic order in half, and typically differed by a factor of two in the rest."}, "notes": ["The remaining notes are on the crystal's structure and ground state.", "r²SCAN puts the magnetic metals Cr, Fe and Co too low in energy beside many of their compounds, so one that has been made can seem unstable, most of all where that element is among its competing phases.", "r²SCAN can give a metal moments that are too large, or that the real one lacks, and can choose the wrong order."], "values": {"log_moment_slope_with_log_volume": 0.08, "hydrostatic_bulk_modulus_GPa": 176}, "structure": {"cell": {"a": 2.692, "c": 32.246}, "sites": [["Co", "6c", 0, 0, 0.1959], ["Pd", "3a", 0, 0, 0], ["Pd", "6c", 0, 0, 0.406]], "relaxed_in": "r²SCAN", "starting_structure": "a calculated one from the Alexandria database"}, "ground_state": {"method": "r²SCAN", "program": "dft", "energy_above_hull_meV_per_atom": 74, "magnetic_order": "ferromagnetic"}, "notes_on_the_results": {"notes": ["With 2% less and more volume (steps of 0.02 in ln V), and the shape and atoms relaxed, in the same magnetic order, the pressure changes by +3.65 and −3.38 GPa, which is a bulk modulus of 176 GPa. Each 1% of volume changes a by 0.33% and c by 0.34%.", "The integral of the spin density's size, which is 1.08 μB per atom, changes by −0.10% when squeezed and by +0.21% when stretched, so d ln m/d ln V is 0.08. The net moment changes by −0.016 and +0.017 μB per formula unit."]}, "run_times": {"this_property": ["r²SCAN relaxation in a fixed cell, 5 runs (5 atoms, 1,568 k-points, spin-polarised): from 13 s (1 step) to 24 s (4 steps) on 16 vCPUs (AMD EPYC), summing to 95 s."]}}